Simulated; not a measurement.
{"formula": "Mg4IrPdGe2", "space_group": "P-6m2", "property": "plasma frequency and Fermi velocity", "method": {"name": "r²SCAN", "program": "The DFT code and BoltzTraP2 26.3.1", "known_error": "In our tests on 28 metals, its plasma frequencies missed the measured ones by 13% in the median and were mostly too high, most of all in the magnets Fe and FeSn, at 1.7 and 2.6 times the measured."}, "notes": ["BoltzTraP2 interpolated the bands from 288 irreducible k-points. The sums over the Fermi surface are at 300 K, without spin–orbit coupling. The plasma frequency is Drude's, unscreened. All electrons are taken to have one mean free path λ, which isn't calculated. Correlations that make electrons heavier are left out."], "values": {"plasma_frequency_eV": 4.64, "rms_fermi_velocity_1e5_m_per_s": 9.35, "resistivity_times_mean_free_path_1e-16_ohm_m2": 21.7, "lowest_plasma_frequency_eV": 0.69, "highest_plasma_frequency_eV": 5.66, "resistivity_times_mean_free_path_along_best_axis_1e-16_ohm_m2": 14.6, "resistivity_times_mean_free_path_along_worst_axis_1e-16_ohm_m2": 832}, "structure": {"cell": {"a": 4.328, "c": 8.626}, "sites": [["Mg", "2g", 0, 0, 0.3297], ["Mg", "2h", "1/3", "2/3", 0.1615], ["Ir", "1a", 0, 0, 0], ["Pd", "1d", "1/3", "2/3", 0.5], ["Ge", "1e", "2/3", "1/3", 0], ["Ge", "1f", "2/3", "1/3", 0.5]], "relaxed_in": "r²SCAN", "starting_structure": "a calculated one from the Open Quantum Materials Database"}, "ground_state": {"method": "r²SCAN", "program": "dft", "energy_above_hull_meV_per_atom": 22, "magnetic_order": "none"}, "notes_on_the_results": {"notes": ["The plasma frequency is 5.66 eV in the ab plane and 0.69 along c, with a root mean square of 4.64. On their own k-mesh, these sums have 0.16 states per eV and atom at the Fermi level.", "The resistivity times λ is 14.6 × 10⁻¹⁶ Ω m² in the ab plane and 832 along c, with a harmonic mean of 21.7."]}, "run_times": {"this_property": ["r²SCAN single point with band energies, 2 runs (8 atoms, 405 k-points): 20 s (bands at 64 k-points) and 25 s (bands at 135 k-points) on 4 vCPUs (AMD EPYC).", "r²SCAN single point with band energies, 3 runs (8 atoms, 405 k-points): from 14 s to 16 s (both of those: bands at 320 k-points) on 16 vCPUs (AMD EPYC), summing to 44 s.", "BoltzTraP2, band interpolation and Boltzmann transport, 3 runs (8 atoms, 5 bands): from 7 s (64 irreducible k-points) to 9 s (288 irreducible k-points) on 4 vCPUs (AMD EPYC), summing to 23 s.", "Together these used 16 vCPU-minutes."]}}